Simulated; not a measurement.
{"formula": "ErPtSb", "space_group": "F-43m", "property": "Raman spectrum", "method": {"name": "harmonic modes at Γ, from force constants, Born charges and Raman tensors by perturbation theory in r²SCAN, with Placzek's formula for a powder's areas at 532 nm and 300 K, off resonance", "program": "Our DFT code, with our own scripts for the modes, their symmetries and their areas", "known_error": "In our tests on 40 insulators, half of 110 measured Raman lines were met within 1.4%, and nine in ten within 7%."}, "notes": ["Strongest means of largest area. Widths aren't calculated, and a narrow line may stand taller.", "Only a few kinds of bond are examined in naming a mode's motion, so it may also stretch others.", "Polar modes are given at their transverse frequencies, with only the Raman area that is scattered within about 15 cm⁻¹ of those. Their longitudinal and oblique waves scatter at other frequencies, and are left out of the lines, the total and the shares.", "Our tests of these vibrations against measurement had no crystal with a partly filled 4f shell in the core.", "Stability away from Γ wasn't calculated.", "The values leave out spin–orbit coupling.", "The remaining notes are on the crystal's structure and ground state.", "Er is calculated as trivalent, with its 4f electrons held in the core, so their moment and levels are left out. Its PAW file is pslibrary's, regenerated with an added f projector that was set by agreement with VASP.", "The ground state's band edges weren't searched for again with spin–orbit coupling, so its gap with that may be too wide. The ground state's two gaps alone don't show whether spin–orbit coupling has inverted the bands.", "With spin–orbit coupling a gap in r²SCAN is usually too narrow, unless the bands are inverted, so it needn't be nearer the real one than the gap without.", "The ground state's values with spin–orbit coupling are our DFT code's without it, plus the changes that VASP finds in r²SCAN, since our DFT code can't add it with our PAW files that hold 4f electrons in the core."], "caution": "Some of these results are doubtful; see the notes after them.", "values": {"lines_allowed_by_symmetry": 2, "strongest_line_cm-1": null, "strongest_line_percent_of_area": null, "strongest_line_efficiency_1e-9_per_cm_per_sr": null, "total_efficiency_1e-9_per_cm_per_sr": null, "lines": [{"frequency_cm-1": 130, "symmetry": "T2", "area_percent_of_strongest": null, "kinetic_energy_and_motion": "Pt 58%, Sb 30%; stretches Pt–Sb"}, {"frequency_cm-1": 150, "symmetry": "T2", "area_percent_of_strongest": null, "kinetic_energy_and_motion": "Er 53%, Sb 45%"}], "optical_modes_by_where_symmetry_allows_them": {"Raman and infrared": "2T2"}, "mean_electronic_permittivity": 18.35}, "structure": {"cell": {"a": 6.53}, "sites": [["Er", "4a", 0, 0, 0], ["Pt", "4c", 0.25, 0.25, 0.25], ["Sb", "4b", 0.5, 0.5, 0.5]], "relaxed_in": "r²SCAN", "starting_structure": "a calculated one from the Materials Project"}, "ground_state": {"method": "r²SCAN", "program": "our DFT code", "energy_above_hull_meV_per_atom": 0, "magnetic_order_without_4f_moments": "none"}, "notes_on_the_results": {"notes": ["In r²SCAN the least direct gap is only 0.34 eV, under our limit of 0.7 eV, below which a response of third order depends strongly on the gap, and may not be converged. So the lines' areas are unsettled, and nothing that rests on them counts as a value.", "By the unsettled areas, the line of largest area, at 130 cm⁻¹ and of symmetry T2, has an efficiency of 144488 × 10⁻⁹ per cm and steradian, and 73% of the area of all the transverse lines. Together, they have 197652 × 10⁻⁹ per cm and steradian.", "With a least direct gap of only 0.34 eV in r²SCAN, the Raman strengths are rough, and in our test a gap of 1.2 eV gave ZnO the wrong strongest line. They grow fast as a gap narrows, so any error in the gap shows in them, and a laser of 2.33 eV that is near the real gap, or above it, gives other strengths, by resonance.", "The remaining notes are on the crystal's structure and ground state.", "Without spin–orbit coupling, a narrow gap in r²SCAN of a compound of Sb, Te, Hg or Tl can be too wide as well as too narrow."]}, "run_times": {"this_property": ["Our DFT code, r²SCAN DFPT Γ-point phonons, permittivity and Born charges with their ground state (3 atoms, 8×8×8 k-mesh, 10×10×10 non-uniform k-mesh for the field's response in a reduced basis): 2.1 min on 4 vCPUs (AMD EPYC).", "Our DFT code, r²SCAN DFPT Raman tensors and χ⁽²⁾ with their ground state (3 atoms, 5×5×5 k-mesh, 8×8×8 non-uniform k-mesh for the field's response in a reduced basis): 91 s on 16 vCPUs (AMD EPYC).", "Together these used 33 vCPU-minutes."]}}